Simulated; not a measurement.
{"step": "Ru(OH)F4* + H* → RuF4* + H2O*", "face": "Ru(0001)", "about": "Part of a network of reactions for the thermal atomic layer deposition of Ru on itself. The slab was cut from the crystal at rev-vdW-DF2's lattice (a = 2.711, c = 4.276 Å), and is 6.4 Å thick, with its lowest 50% of atoms held. In rev-vdW-DF2's tests of this slab with Cl, CO and an adatom, a finer k-mesh than the energies' moved an energy of adsorption by up to 0.01 eV (0.5%), a wider cell (where the site was the same) by 0.01 eV (0.6%), and more held layers by 0.07 eV (3.3%), where the percentages are of those energies' mean size.", "method": "Plane-wave PAW DFT in our DFT code. rev-vdW-DF2 made the structures and vibrations, from starts that learned potentials proposed, and r²SCAN+rVV10, optB88-vdW and RPBE are single points on those structures. optB88-vdW is close kin to rev-vdW-DF2, so their agreement shows little, and RPBE has no dispersion, so it binds large fragments too weakly. A star marks what is adsorbed. Each fragment is alone in its cell on a clean face, where a film that grows is crowded and rough. Energies are electronic, with no zero-point energy unless they say so. The slab is Ru64, with its lowest 32 atoms held, in a cell of 1.02 nm² by 22.5 Å, with a dipole correction. Its k-mesh is 2×2 shifted for structures and 3×3 shifted for energies, which are extrapolated from a Gaussian smearing of 0.2 eV. Each energy had a search for lower electronic states. rev-vdW-DF2's also tested for a magnet, and the other methods have spin only where it found one. Wavenumbers are with the slab held still, so by the reduced mass the stretch of a bond to one of its atoms is too low, by up to about half where that atom is much the lighter. Reactants and products are each at their lowest found, and apart, from runs that aren't among those timed here. Atoms count as bonded within 1.22 times the sum of their covalent radii plus 0.1 Å, and hollows of different stacking aren't told apart.", "search": "The learned potential PET-MAD began 18 scans and 40 guesses with the bonds half made, and refined the lowest. Another learned potential climbed from 32 copies of the lowest tops. DFT tried 2 of the lowest paths, and a lower one may exist. Moves between sites and conformers are taken to be faster than the step. One calculator jumped between all these structures, which is the likely cause of any warning on its trajectory's energy.", "known_errors": ["Against 15 barriers of small molecules on Ru, Rh, Ir and NiAl, derived from measurements (three are those of functionals that match molecular beams, one of them RPBE), the mean absolute error was 0.41 eV (46% of the mean size) in rev-vdW-DF2, 0.50 (55%) in r²SCAN+rVV10, 0.35 (39%) in optB88-vdW and 0.16 (18%) in RPBE. On average rev-vdW-DF2 put the 7 from the gas 0.56 eV (77%) too low, the 5 splittings on the surface 0.29 eV (31%) too low and the 3 recombinations 0.28 eV (22%) too high. In rev-vdW-DF2, 29 differences between them of over 0.2 eV (0.87 on average) were 58% off, and 86% had the right sign. So rev-vdW-DF2 missed our pass mark (0.2 eV and 25%, with differences under 50% off and 85% right in sign). RPBE met it. Trends between faces are barely tested. No measured case had a halogen, a precursor or a large ligand, or was on Mo or a silicide.", "In all 26 whole reactions that were checked against tabulated enthalpies (of metal halides, carbonyls and RuO₄), all four methods put the way from the gaseous precursor to the film too far uphill, by a mean 1.6 to 1.9 eV a molecule (47% to 57% of the mean size). Their spread doesn't show this error, and how it's shared among the steps is unknown.", "A random 162 steps were searched again on PET-MAD alone, about three times as hard and from another seed. In rev-vdW-DF2 its top was over 0.1 eV lower (about 14% of a typical barrier) in 24, and that much higher in 11. Only 10 of the lower ones were converged saddles that lead to the products, and those were at most 0.5 eV lower.", "As a test of the program alone, VASP made r²SCAN+rVV10 single points on the same structures for 1099 steps of smaller fragments without spin. Its barriers differed from our DFT code's by a mean 0.004 eV (0.6% of their mean size), and by at most 0.03."], "outcome": "The top is a saddle that was converged on DFT's forces, with a negative curvature along its mode. DFT relaxations from its two sides gave the structures before and after it. Those could stop at 0.05 eV/Å, so either may be a shelf and no true minimum. It's the highest point of a path of several stages, not all of which DFT followed.", "top_above_the_reactants_eV": {"rev-vdW-DF2": 1.2, "r²SCAN+rVV10": 1.32, "optB88-vdW": 1.21, "RPBE": 1.2, "range": "0.12 eV, 10% of their mean size (0.12 eV without RPBE)"}, "reaction_energy_eV": {"rev-vdW-DF2": 0.35, "r²SCAN+rVV10": 0.4, "optB88-vdW": 0.25, "RPBE": 0.27, "range": "0.15 eV, 47% of their mean size (0.15 eV without RPBE)", "signs": "agree"}, "rates": {"about": "By transition-state theory, at kT/h over the highest in free energy of the top and the two sides, with no tunnelling, diffusion or count of equivalent paths. Where two fragments meet, a constant is per site, and is to be multiplied by both coverages. The adsorbate's atoms vibrate harmonically on a rigid slab, with imaginary modes and those under 50 cm⁻¹ raised to that, which understates the entropy of what is loosely bound.", "°C": [200, 300, 400], "forward": {"rev-vdW-DF2_zero_point_change_to_the_top_eV": -0.1, "rev-vdW-DF2_prefactor_over_the_top_at_300_°C_per_s": "1.8e+13", "log10_rate_constant_per_s": {"rev-vdW-DF2": [1.4, 3.6, 5.1], "r²SCAN+rVV10": [0.1, 2.5, 4.2], "optB88-vdW": [1.2, 3.4, 5.0], "RPBE": [1.4, 3.5, 5.1], "range": [1.3, 1.1, 0.9], "range_without_RPBE": [1.3, 1.1, 0.9]}}, "backward": {"rev-vdW-DF2_zero_point_change_to_the_top_eV": -0.16, "rev-vdW-DF2_prefactor_over_the_top_at_300_°C_per_s": "3.2e+11", "log10_rate_constant_per_s": {"rev-vdW-DF2": [4.2, 5.5, 6.4], "r²SCAN+rVV10": [3.5, 4.9, 5.8], "optB88-vdW": [3.0, 4.5, 5.5], "RPBE": [3.4, 4.8, 5.8], "range": [1.2, 1.0, 0.9], "range_without_RPBE": [1.2, 1.0, 0.9]}}}, "in_rev-vdW-DF2": {"apart": {"Ru(OH)F4*": "Ru to 3 Ru; F to 1 Ru (×3); O to 1 Ru", "H*": "H to 3 Ru", "RuF4*": "Ru to 1 Ru; F to 1 Ru (×4)", "H2O*": "O to 1 Ru"}, "along_the_path": {"before": {"eV_against_the_top_on_the_structures_mesh": -1.15, "parting_Ru1–O6_Å": 1.98, "forming_O6–H8_Å": 2.83, "bonded": "Ru to 3 Ru; F to 1 Ru (×3); O to 1 Ru; H to 3 Ru"}, "top": {"eV_against_the_top_on_the_structures_mesh": 0.0, "parting_Ru1–O6_Å": 2.05, "forming_O6–H8_Å": 1.28, "bonded": "Ru to 3 Ru; F to 1 Ru (×3); O to 1 Ru"}, "after": {"eV_against_the_top_on_the_structures_mesh": -0.75, "parting_Ru1–O6_Å": 2.14, "forming_O6–H8_Å": 0.98, "bonded": "Ru to 3 Ru; F to 1 Ru (×3)"}}, "at_the_top": {"bonds_to_the_slab_Å": {"Ru1–Ru(s)": [2.55, 2.56, 2.87], "F2–Ru(s)": [2.11], "F3–Ru(s)": [2.13], "F4–Ru(s)": [2.12], "O6–Ru(s)": [2.33]}, "own_bonds_Å": {"Ru1–F2": 2.01, "Ru1–F3": 2.08, "Ru1–F4": 2.02, "Ru1–F5": 1.9, "Ru1–O6": 2.05, "O6–H7": 0.98}, "bader_charge_e": -1.19, "bader_charges_e": {"Ru1": 1.38, "F2": -0.59, "F3": -0.62, "F4": -0.6, "F5": -0.54, "O6": -1.0, "H7": 0.58, "H8": 0.22}, "work_function_eV": {"clean": 5.3, "with_it": 6.12}, "d_band_centre_of_the_bonded_atoms_when_clean_eV": -1.46, "largest_move_of_a_slab_atom_Å": 0.12, "wavenumbers_cm-1": "1268i 59 82 95 134 137 149 181 190 214 241 313 314 345 374 436 461 470 475 576 601 775 1045 3503", "structure_Å": "Ru1 0.00 0.00 2.10; F2 -1.71 -1.06 2.20; F3 1.78 1.08 2.09; F4 1.09 -1.70 2.06; F5 0.21 0.09 3.99; O6 -1.02 1.77 2.25; H7 -0.50 2.48 2.70; H8 -1.88 2.24 1.44; Ru(s) -1.77 -1.00 0.08; Ru(s) -0.38 1.47 0.04; Ru(s) 1.06 -1.06 0.04; Ru(s) 2.32 1.37 0.04"}}, "run_times": ["a search for a fragment's poses with the learned potential PET-MAD (71 atoms): 399 s on 16 vCPUs (AMD EPYC).", "a search for a step's saddles with the learned potential PET-MAD (72 atoms): 1,763 s on 16 vCPUs (AMD EPYC).", "rev-vdW-DF2 search for a saddle and its ends in our DFT code, with the learned potential PET-MAD choosing the steps (72 atoms): 853 s on 16 vCPUs (AMD EPYC).", "rev-vdW-DF2 relaxation of a slab in our DFT code (64 atoms): 29 s on 16 vCPUs (AMD EPYC).", "rev-vdW-DF2 single point on a slab in our DFT code, with a search for lower electronic states, 3 runs (64 to 72 atoms): 16 to 310 s each on 16 vCPUs (AMD EPYC).", "r²SCAN+rVV10 single point on a slab in our DFT code, with a search for lower electronic states, 2 runs (64 to 72 atoms): 130 to 196 s each on 16 vCPUs (AMD EPYC).", "optB88-vdW single point on a slab in our DFT code, with a search for lower electronic states, 2 runs (64 to 72 atoms): 32 to 64 s each on 16 vCPUs (AMD EPYC).", "RPBE single point on a slab in our DFT code, with a search for lower electronic states, 2 runs (64 to 72 atoms): 24 to 49 s each on 16 vCPUs (AMD EPYC).", "searches for saddles and their ends with a learned potential, and not DFT (72 atoms): 20 s on one shared H100.", "rev-vdW-DF2 force constants of an adsorbate by finite differences in our DFT code, 2 runs (72 atoms): 317 to 404 s each on 16 vCPUs (AMD EPYC)."]}